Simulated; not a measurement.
{"formula": "PtO2", "space_group": "P6_3mc", "property": "large polarons", "method": {"name": "r²SCAN+rVV10, by Fröhlich's model and Feynman's solution of it, from the band masses, the Born charges and the vibrations at Γ, with the response to a field in r²SCAN", "program": "dft", "known_error": "In our tests on six simple semiconductors and halides, the electrons' coupling lay within 20% of the value that follows from measurements in five (listed by Devreese, arXiv:cond-mat/0004497) and was half of it in CuCl (whose measured phonon we took from memory), and holes, edges of d or f bands and compounds of Pb, Bi or Po weren't tested."}, "notes": ["Spin–orbit coupling is left out. Where an edge is made of the levels of Pt, other than s levels, it can change that carrier's mass severalfold, and the other values change with the mass.", "Masses are in electron masses, at the polar phonons' energy from each band edge, and α is the Fröhlich coupling. The model leaves out short-range forces, which can trap a carrier whatever its α.", "Here k is in the reciprocal vectors of the cell that is given.", "The remaining notes are on the crystal's structure and ground state.", "In our tests on compounds of Rh, Ir, Pd, Pt or Au with oxygen or a halogen, the gap in r²SCAN+rVV10 was typically 30 to 50% narrower than HSE06's, which may itself be too wide."], "caution": "Some of these results are doubtful; see the notes after them.", "structure": {"cell": {"a": 3.118, "c": 8.246}, "sites": [["Pt", "2b", "1/3", "2/3", 0], ["O", "2a", 0, 0, 0.1133], ["O", "2b", "1/3", "2/3", 0.387]], "relaxed_in": "r²SCAN+rVV10", "starting_structure": "a calculated one from the Materials Project"}, "values": {"electron_frohlich_coupling": 0.372, "electron_polaron_binding_meV": 29, "electron_polaron_mass_m_e": 1.0, "hole_frohlich_coupling": 0.762, "hole_polaron_binding_meV": 61, "hole_polaron_mass_m_e": 4.5, "mean_longitudinal_polar_phonon_meV": 79}, "ground_state": {"method": "r²SCAN+rVV10", "program": "dft", "energy_above_hull_meV_per_atom": 73, "magnetic_order": "none"}, "notes_on_the_results": {"notes": ["ε∞ is 7.60 and ε₀ is 9.86, and 1/ε∞ − 1/ε₀, as a mean over directions, is 0.0284. The longitudinal polar modes that screen most lie at about 78 meV.", "Electrons, at a point near k = (0.34, 0, 0): the conductivity mass is 0.95, and α uses ⟨√m⟩² = 1.0. Summed over the polar modes, α is 0.37, and with a mean phonon of 79 meV the length √(ħ/2mω) is 7.0 Å. The polaron is bound by 29.5 meV, and its mass is 1.0.", "Holes, at a point near k = (0.08, 0.03, 0): the conductivity mass is 3.9, and α uses ⟨√m⟩² = 4.2. Summed over the polar modes, α is 0.76, and with a mean phonon of 79 meV the length √(ħ/2mω) is 3.4 Å. The polaron is bound by 60.7 meV, and its mass is 4.5. So heavy a carrier, with so short a length, may really be a small polaron, which this model doesn't describe.", "The remaining notes are on the crystal's structure and ground state.", "The crystal lies 73 meV per atom above another structure of this formula, a measured one (COD 1530633) in space group Pnnm."]}, "run_times": {"this_property": ["r²SCAN+rVV10 finite-difference Γ-point phonons with their ground state (6 atoms, 324 k-points): 18 s on 16 vCPUs (Intel Xeon).", "r²SCAN DFPT permittivity and Born charges with their ground state (6 atoms, 324 k-points, further k-points of its own for the field's response): 10 s on 4 vCPUs (AMD EPYC).", "r²SCAN+rVV10 single point with band energies, 4 runs (6 atoms, 192 k-points): from 4 s (bands at 1 k-point) to 7 s (bands at 197 k-points) on 4 vCPUs (AMD EPYC), summing to 21 s.", "Together these used 6.9 vCPU-minutes."]}}